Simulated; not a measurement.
{"formula": "GeSe2", "space_group": "Ibam", "property": "infrared spectrum", "method": {"name": "r²SCAN+rVV10, from the harmonic vibrations at Γ and the Born charges, with the response to a field in r²SCAN", "program": "dft", "known_error": "In our tests of r²SCAN on 200 measured infrared and Raman lines of 41 crystals, half of the frequencies were within 1.6% and nine in ten within 7%, soft ones worst, but no intensity was compared with a measurement."}, "notes": ["Only a few kinds of bond are examined in naming a mode's motion, so it may also stretch others.", "The lines are at their harmonic, transverse frequencies. Stability away from Γ wasn't calculated. Intensities are areas, averaged over directions and for a mole of the formula as it's written. A relative one has the largest as 100, and is null where symmetry forbids the line. Brackets give the direction of the field that is absorbed. Only the main shares of the kinetic energy are given.", "The remaining notes are on the crystal's structure and ground state.", "The gap in r²SCAN+rVV10 is typically 20 to 30% too narrow, by our tests."], "caution": "The crystal's structure or ground state is in some doubt; see the notes after the results.", "structure": {"cell": {"a": 6.254, "b": 9.082, "c": 6.135}, "sites": [["Ge", "4a", 0, 0, 0.25], ["Se", "8j", 0.2165, 0.1319, 0]], "relaxed_in": "r²SCAN+rVV10", "starting_structure": "a calculated one from the Alexandria database"}, "values": {"infrared_active_lines": 5, "strongest_line_cm-1": 243, "its_intensity_km_per_mol": 397, "total_intensity_km_per_mol": 495, "highest_polar_longitudinal_frequency_cm-1": 315, "lines": [{"frequency_cm-1": 53, "symmetry": "B1g", "relative_intensity": null, "raman_active": true, "kinetic_energy": "Se 100%"}, {"frequency_cm-1": 81, "symmetry": "B3g", "relative_intensity": null, "raman_active": true, "kinetic_energy": "Se 55%, Ge 45%"}, {"frequency_cm-1": 81, "symmetry": "Ag", "relative_intensity": null, "raman_active": true, "kinetic_energy": "Se 100%"}, {"frequency_cm-1": 86, "symmetry": "B2g", "relative_intensity": null, "raman_active": true, "kinetic_energy": "Se 52%, Ge 48%"}, {"frequency_cm-1": 93, "symmetry": "B3u (∥ a)", "relative_intensity": 0, "raman_active": false, "kinetic_energy": "Se 89%"}, {"frequency_cm-1": 101, "symmetry": "B2u (∥ b)", "relative_intensity": 0, "raman_active": false, "kinetic_energy": "Se 86%"}, {"frequency_cm-1": 175, "symmetry": "B1g", "relative_intensity": null, "raman_active": true, "kinetic_energy": "Se 71%, Ge 29%"}, {"frequency_cm-1": 187, "symmetry": "Au", "relative_intensity": null, "raman_active": false, "kinetic_energy": "Se 100%"}, {"frequency_cm-1": 221, "symmetry": "Ag", "relative_intensity": null, "raman_active": true, "kinetic_energy": "Se 100%"}, {"frequency_cm-1": 228, "symmetry": "B2g", "relative_intensity": null, "raman_active": true, "kinetic_energy": "Ge 52%, Se 48%", "motion": "stretches Ge–Se"}, {"frequency_cm-1": 239, "symmetry": "B3g", "relative_intensity": null, "raman_active": true, "kinetic_energy": "Ge 55%, Se 45%", "motion": "stretches Ge–Se"}, {"frequency_cm-1": 243, "symmetry": "B1u (∥ c)", "relative_intensity": 100, "raman_active": false, "kinetic_energy": "Ge 69%, Se 31%", "motion": "stretches Ge–Se"}, {"frequency_cm-1": 296, "symmetry": "B2u (∥ b)", "relative_intensity": 12, "raman_active": false, "kinetic_energy": "Ge 54%, Se 46%", "motion": "stretches Ge–Se"}, {"frequency_cm-1": 307, "symmetry": "B3u (∥ a)", "relative_intensity": 11, "raman_active": false, "kinetic_energy": "Ge 58%, Se 42%", "motion": "stretches Ge–Se"}, {"frequency_cm-1": 329, "symmetry": "B1g", "relative_intensity": null, "raman_active": true, "kinetic_energy": "Ge 71%, Se 29%", "motion": "stretches Ge–Se"}]}, "ground_state": {"method": "r²SCAN+rVV10", "program": "dft", "energy_above_hull_meV_per_atom": 40, "magnetic_order": "none"}, "notes_on_the_results": {"notes": ["By symmetry, the optical modes are 2Ag + 3B1g + 2B2g + 2B3g, seen in Raman spectra alone; B1u + 2B2u + 2B3u, seen in infrared spectra alone; and Au, seen in neither.", "The Born charges, as means over directions and each element's atoms, are 2.54 for Ge and −1.27 for Se. A line's dipole needn't follow from the mean Born charges, since their principal values run from 1.51 to 4.50 for Ge and from −2.25 to −0.54 for Se.", "The remaining notes are on the crystal's structure and ground state.", "The crystal lies 40 meV per atom above another structure of this formula, one from the Materials Project in space group I-42d, whose strongest bonds, judged by their lengths, form a three-dimensional network."]}, "run_times": {"this_property": ["r²SCAN+rVV10 finite-difference Γ-point phonons with their ground state (6 atoms, 5×5×5 k-mesh): 31 s on 16 vCPUs (AMD EPYC).", "r²SCAN DFPT permittivity and Born charges with their ground state (6 atoms, 5×5×5 k-mesh, further k-points of its own for the field's response): 16 s on 16 vCPUs (AMD EPYC).", "Together these used 13 vCPU-minutes."]}}